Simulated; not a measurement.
{"formula": "Ca3Ga2N4", "space_group": "C2/c", "property": "vacancy", "of": {"defect": "Ca vacancy", "site": ["Ca", "4e", 0, 0.1016, 0.25], "charge": 0}, "method": {"name": "r²SCAN supercell, relaxed in a fixed cell", "program": "dft", "known_error": "In 25 pure metals the vacancy's energy was 0.3 eV from the measured one on average and up to 1.1 eV off, and five vacancies other than O's in compounds with a gap were 0.2 to 1.1 eV too low; no alloy or metallic compound was checked, and of magnetic compounds only two oxides, whose O vacancies were 0.3 and 0.9 eV too high."}, "notes": ["It is in a supercell of 72 atoms that repeats every 10.0 Å.", "In the compound the chemical potential of Ca is at most its element's, and wherever it is lower, the vacancy costs less by as much.", "Only the neutral defect was calculated, though in a crystal with a gap a charged one may cost less.", "An element's sites are numbered in the order in which the structure lists them.", "The remaining notes are on the crystal's structure and ground state.", "The gap in r²SCAN is typically 20 to 30% too narrow, by our tests."], "caution": "Some of these results are doubtful; see the notes after them.", "structure": {"cell": {"a": 10.628, "b": 8.321, "c": 5.553, "beta": 91.19}, "sites": [["Ca", "4e", 0, 0.1016, 0.25], ["Ca", "8f", 0.1163, 0.3647, 0.5449], ["Ga", "8f", 0.203, 0.1192, 0.9054], ["N", "8f", 0.1178, 0.325, 0.0185], ["N", "8f", 0.158, 0.0812, 0.568]], "relaxed_in": "r²SCAN", "starting_structure": "a measured one from the Crystallography Open Database"}, "values": {"formation_energy_with_its_atom_put_in_its_element_eV": 4.49, "the_same_with_no_atom_moved_eV": 6.5, "element_as": "fcc Ca (space group Fm-3m)", "change_of_net_moment_muB": 0.0}, "ground_state": {"method": "r²SCAN", "program": "dft", "energy_above_hull_meV_per_atom": 0, "magnetic_order": "none"}, "notes_on_the_results": {"notes": ["Of the sites that DFT relaxed, the cheapest is Ca1.", "Relaxing moves the nearest atoms: 6 N by 0.12 Å outwards on average. The only distance that shortens by 0.4 Å or more, to under 3.6 Å, is Ca–Ca, from 4.06 to 3.37 Å.", "The crystal's gap in r²SCAN is 2.56 eV, and the vacancy leaves 2.0 holes in the valence band or near it. Electrons or holes crowd the band of so small a cell, and an estimate of that, 0.49 eV, has been taken off the energy. Even so, the vacancy's energy can lie 0.5 eV from a lone one's.", "Many real oxides, nitrides and halides trap a hole on one or two anions beside a cation's vacancy, and a functional without exact exchange tends to spread it. So such a vacancy's empty levels may lie much deeper in the gap, and nothing here shows that it is a shallow acceptor.", "A learned potential (PET-OMat) gave DFT its first guesses, and found no other low minimum by pushing the atoms around this vacancy. From the undistorted crystal, DFT reached the same energy. Eight further starting structures for DFT had a new bond between two of the vacancy's anions. Those gave no clearly lower form. Also relaxed: Ca2 from its first guess, 0.45 eV higher (its largest move is Ca's 0.48 Å); Ca2 from a starting structure with bonded anions, 2.35 eV higher (its largest move is Ga's 1.12 Å and its shortest new contact is N–N at 1.63 Å); Ca1 from a starting structure with bonded anions, 2.86 eV higher (its largest move is N's 2.10 Å and its shortest new contact is N–N at 1.35 Å)."]}, "run_times": {"this_property": ["The learned potential PET-OMat, relaxations of a supercell with a vacancy (71 atoms, 2 defect positions): 72 s on 16 vCPUs (AMD EPYC).", "r²SCAN relaxation in a fixed cell, 18 runs (8 k-points): from 20 s (71 atoms, 4 steps) to 82 s (71 atoms, spin-polarised, 6 steps) on 16 vCPUs (AMD EPYC), summing to 15 min.", "r²SCAN single point, 27 runs (71 atoms): from 18 s (8 k-points) to 69 s (8 k-points, spin-polarised) on 16 vCPUs (AMD EPYC), summing to 16 min.", "r²SCAN single point, 2 runs (18 atoms): 4 s (32 k-points) and 9 s (64 k-points) on 4 vCPUs (AMD EPYC).", "Together these used 8.8 vCPU-hours.", "Its runs, timed or not, include those on the perfect crystal, but not any shared ones behind its element's energy."]}}